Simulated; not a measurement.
{"subject": "Segregation of F as an interstitial to the coincidence interface of C54 TiSi2(001) with Ti-terminated TiN(111)", "series": ["Guests as interstitials at the coincidence interface of C54 TiSi2(001) with Ti-terminated TiN(111), in which the guest changes", "F as an interstitial at the interfaces of TiSi2 (C54), in which the other material or the faces that meet changes"], "method": "Plane-wave PAW r²SCAN, at a cutoff of 570 eV, with no spin–orbit coupling, zero-point energy or entropy. The periodic cell has 259 sites and one guest for every 1.38 nm² of the interface, 12.6 Å from its images. Its size is fixed, and its second interface, whose atoms are held, is 13.0 Å away across the TiSi2. The learned potential PET-MAD proposed forms at the interface from 66 starts. r²SCAN relaxed 6 of those forms, mostly the likeliest to be lowest. The perfect crystal, in a cell of 96 sites, was searched likewise. Throughout, the perfect crystal included, the guest is an added atom. It may prefer another sort of site, which isn't compared here. A guest beside a vacancy wasn't tried, and a large one may lie lower there. Nor was it tried on the sites of the TiN or inside that, where it may lie lower. Relaxations ran to 0.015 eV/Å, looser than the program's default, on 4 k-points with a Gaussian smearing of 0.25 eV. Each energy is a single point on 19 k-points, at a smearing of 0.15 eV, with a search for lower electronic states, extrapolated to no smearing. In those the program solves a few k-points and interpolates to the rest, which isn't its default, and the search's trials take a coarser mesh. The other cells' meshes are about as dense. The other methods are such single points on r²SCAN's lowest structures, scaled to their own volume of TiSi2: PBEsol (510 eV, lengths × 0.996) and RPBE (510 eV, lengths × 1.0114). Neighbours are an element's atoms up to 1.25 times as far as its nearest. A segregation energy is a form's energy less that of the guest's lowest form in the perfect crystal, so a negative one means that the interface binds it. Whether the guest would dissolve or precipitate isn't tested.", "known_errors": "In our tests on 6 cases at interfaces, twice the area moved the lowest segregation energy by 0.04 eV on average (8% of the mean size, and at most 0.11 eV), and the change in the work of separation by 0.07 eV on average (8% of the mean size, and at most 0.18 eV). Harder searches on other potentials found a form over 0.05 eV lower, in the bulk or at the interface, in none of 20 random cases, and on the faces in 4 of 20. None of those tests had a compound wire or SiO2. An added guest in a conducting compound has many forms. ", "lab_check": "Too few measurements could be compared to pass or fail our segregation energies at interfaces. Against the only one, a loosely measured enthalpy at Al's interface with Al₂O₃, r²SCAN bound the guest too weakly, by 57% of the measured size.", "clean_interface": {"method": "r²SCAN", "surface_cells_of_wire_and_partner": [7, 19], "angle_between_their_shortest_lattice_vectors_deg": 4.2, "wire_strain_percent": 0, "partner_principal_strains_percent": [-3.1, -3.6], "wire_thickness_A": 13.0, "partner_thickness_A": 9.7, "wire_atoms_in_a_full_layer": 21, "wire_atoms_added_at_the_interface": 0, "wires_outer_layers": [{"atoms": 21, "spacing_from_the_partners_first_layer_A": 2.31}], "pairs_across_the_interface": {"Si-N": {"shortest_A": 3.43}, "Si-Ti": {"shortest_A": 2.47, "within_3.25_A": {"pairs_per_nm2": 26.2, "mean_A": 2.76}}, "Ti-N": {"shortest_A": 3.65}, "Ti-Ti": {"shortest_A": 2.58, "within_3.84_A": {"pairs_per_nm2": 21.8, "mean_A": 3.21}}}, "work_of_separation_J_m2": 3.96, "work_of_parting_one_layer_within_the_wire_J_m2": 2.94, "doubts": ["Some of these results are doubtful; see the notes after them."], "found_by": "learned potentials' searches over translations and the number of the wire's formula units, with the lowest forms relaxed in r²SCAN. The orientation and termination were chosen, and the interface was kept sharp.", "notes_on_the_results": {"doubts": ["It has an electronic state 0.27 eV a cell below the one in which it was relaxed."]}}, "doubts": ["Some of these results are doubtful; see the notes after them."], "in_the_perfect_crystal": [{"form": "interstitial", "r²SCAN": {"nearest_site_of_the_clean_cell_A": 1.02, "guest_to_neighbours_A": {"Si": [1.73], "Ti": [1.97, 2.13]}, "guest_Voronoi_volume_A3": 11.0, "largest_move_of_the_host_A": 0.84, "guest_Bader_charge_e": -0.95, "guest_Hirshfeld_moment_muB": 0.0}, "PBEsol": {"guest_Hirshfeld_moment_muB": 0.0}, "RPBE": {"guest_Hirshfeld_moment_muB": 0.0}}, {"form": "interstitial", "r²SCAN": {"nearest_site_of_the_clean_cell_A": 1.15, "guest_to_neighbours_A": {"Si": [1.77, 2.12], "Ti": [2.27, 2.3]}, "guest_Voronoi_volume_A3": 11.3, "largest_move_of_the_host_A": 0.8, "guest_Bader_charge_e": -0.98, "guest_Hirshfeld_moment_muB": 0.0, "above_the_lowest_eV": 0.03}}], "at_the_interface": [{"form": "interstitial, on the plane", "such_places_per_nm2": 0.73, "r²SCAN": {"nearest_site_of_the_clean_cell_A": 1.82, "guest_to_neighbours_A": {"Ti": [2.06, 2.07, 2.1, 2.17], "Si": [2.75, 2.84, 3.19, 3.38, 3.41], "N": [2.83, 2.88, 2.93]}, "guest_Voronoi_volume_A3": 12.8, "largest_move_of_the_host_A": 0.94, "guest_Bader_charge_e": -0.86, "guest_Hirshfeld_moment_muB": 0.02, "segregation_energy_eV": -2.93}, "PBEsol": {"guest_Hirshfeld_moment_muB": 0.0}, "RPBE": {"guest_Hirshfeld_moment_muB": 0.0}}, {"form": "interstitial, 0.2 Å from the plane, towards the TiN", "such_places_per_nm2": 0.73, "r²SCAN": {"nearest_site_of_the_clean_cell_A": 1.89, "guest_to_neighbours_A": {"Ti": [2.01, 2.02, 2.03, 2.05], "Si": [2.55, 2.91, 2.94], "N": [2.68, 2.68, 2.69]}, "guest_Voronoi_volume_A3": 10.6, "largest_move_of_the_host_A": 0.41, "guest_Bader_charge_e": -0.85, "guest_Hirshfeld_moment_muB": 0.0, "segregation_energy_eV": -2.83}}, {"form": "interstitial, on the plane", "such_places_per_nm2": 0.73, "r²SCAN": {"nearest_site_of_the_clean_cell_A": 1.76, "guest_to_neighbours_A": {"Ti": [2.04, 2.08, 2.1, 2.25], "Si": [2.63, 2.85, 3.22, 3.23], "N": [2.76, 2.93, 2.94]}, "guest_Voronoi_volume_A3": 12.5, "largest_move_of_the_host_A": 1.14, "guest_Bader_charge_e": -0.86, "guest_Hirshfeld_moment_muB": 0.01, "segregation_energy_eV": -2.62}}, {"form": "interstitial, on the plane", "such_places_per_nm2": 0.73, "r²SCAN": {"nearest_site_of_the_clean_cell_A": 1.73, "guest_to_neighbours_A": {"Ti": [2.05, 2.05, 2.11, 2.25], "N": [2.52], "Si": [2.66, 2.75, 3.16, 3.27]}, "guest_Voronoi_volume_A3": 12.5, "largest_move_of_the_host_A": 0.89, "guest_Bader_charge_e": -0.84, "guest_Hirshfeld_moment_muB": 0.01, "segregation_energy_eV": -2.53}}, {"form": "interstitial, on the plane", "such_places_per_nm2": 0.73, "r²SCAN": {"nearest_site_of_the_clean_cell_A": 1.75, "guest_to_neighbours_A": {"Ti": [1.98, 2.07, 2.07, 2.08], "N": [2.4], "Si": [2.51, 2.82, 2.87]}, "guest_Voronoi_volume_A3": 10.8, "largest_move_of_the_host_A": 0.56, "guest_Bader_charge_e": -0.85, "guest_Hirshfeld_moment_muB": 0.0, "segregation_energy_eV": -2.44}}, {"form": "interstitial, 0.1 Å from the plane", "such_places_per_nm2": 0.73, "r²SCAN": {"nearest_site_of_the_clean_cell_A": 1.75, "guest_to_neighbours_A": {"Ti": [2.05, 2.06, 2.07, 2.32], "N": [2.53], "Si": [2.57, 2.66, 3.21]}, "guest_Voronoi_volume_A3": 12.1, "largest_move_of_the_host_A": 0.94, "guest_Bader_charge_e": -0.85, "guest_Hirshfeld_moment_muB": 0.0, "segregation_energy_eV": -2.2}}], "lowest_form": {"segregation_energy_eV": {"r²SCAN": -2.93, "PBEsol": -2.66, "RPBE": -2.73}, "agreement": "The methods agree on the sign. In r²SCAN, PBEsol and RPBE the interface binds the guest. They span 0.27 eV, or 9% of the largest."}, "cohesion": {"method": "The cell is parted between its two materials by 13 Å of vacuum, with a dipole correction, and relaxed. The change in the work of separation is the guest's energy on the faces less that in its lowest form at the interface (Rice and Wang's measure), so a positive one strengthens it and a negative one embrittles it. This is ideal brittle parting, with no plasticity, and it matters only as far as the guest gathers there. r²SCAN relaxed 4 of the potential's forms on the faces. The two materials stay joined at the cell's second interface.", "lab_check": "This sort missed its lab check, of the sign of a guest's effect on adhesion. With the guest in the lowest form that counted on either face, r²SCAN (in some cases r²SCAN+rVV10) had the right sign in 12 of 13 cases where it lowers a measured adhesion, and in 6 of 11 where it raises one (3 of 11 before we found values on oxides' faces unsound, and stopped counting them). With the guest kept on the wire's face those were 9 of 13 and 9 of 11. Most of the measurements are loose, and a bare face can be far more reactive than a real one.", "doubts": ["Some of these results are doubtful; see the notes after them."], "with_the_guest_on_the_face_of_the_wire": {"form": "added, 2.0 Å beyond the outermost plane of the face of TiSi2", "r²SCAN": {"guest_to_neighbours_A": {"Ti": [1.8]}, "largest_move_of_the_host_A": 0.25, "guest_Bader_charge_e": -0.69, "guest_Hirshfeld_moment_muB": 0.0, "change_in_work_function_eV": 0.33, "segregation_energy_eV": -4.66}, "PBEsol": {"guest_Hirshfeld_moment_muB": 0.0}, "RPBE": {"guest_Hirshfeld_moment_muB": 0.0}, "change_in_work_of_separation_eV_per_guest": {"r²SCAN": -1.73, "PBEsol": -2.07, "RPBE": -2.08}, "at_this_coverage": {"r²SCAN": {"J_m2": -0.2, "percent_of_the_clean_work": -5.1}}, "agreement": "The methods agree on the sign. In r²SCAN, PBEsol and RPBE it lowers the work of this parting, which isn't the easiest. They span 0.35 eV, or 17% of the largest."}, "with_the_guest_on_the_face_of_the_other_material": {"form": "added, 1.3 Å beyond the outermost plane of the face of TiN", "r²SCAN": {"guest_to_neighbours_A": {"Ti": [2.11, 2.11, 2.11], "N": [2.57]}, "largest_move_of_the_host_A": 0.04, "guest_Bader_charge_e": -0.8, "guest_Hirshfeld_moment_muB": 0.06, "change_in_work_function_eV": -0.03, "segregation_energy_eV": -5.26}, "PBEsol": {"guest_Hirshfeld_moment_muB": 0.04}, "RPBE": {"guest_Hirshfeld_moment_muB": 0.05}, "change_in_work_of_separation_eV_per_guest": {"r²SCAN": -2.33, "PBEsol": -2.66, "RPBE": -2.46}, "at_this_coverage": {"r²SCAN": {"J_m2": -0.27, "percent_of_the_clean_work": -6.8}}, "agreement": "The methods agree on the sign. In r²SCAN, PBEsol and RPBE it lowers the work of separation of the interface. They span 0.33 eV, or 12% of the largest."}, "notes_on_the_results": {"doubts": ["In r²SCAN, PBEsol and RPBE, on the faces, the cell without the guest is magnetic, and the guest can change its moments.", "The clean TiSi2 parts more easily within itself, so this isn't where the joint would break, and its own atoms may also gain by staying on the other face."]}}, "structure": {"about": "The lowest form at the interface, relaxed in r²SCAN, in Å, from the guest outwards. The interface is normal to z.", "cell": [[11.873, 4.132, 0.0], [2.315, 12.397, 0.0], [-0.488, -0.307, 22.745]], "atoms": "F 0.00 0.00 0.00; Ti -1.42 -0.75 1.30; Ti -1.63 -0.09 -1.27; Ti 0.19 1.80 1.07; Ti 1.52 -0.90 1.25; Si 1.45 -2.17 -0.86; N -1.26 0.97 2.34; Si 1.78 1.89 -1.15; N 0.02 -1.65 2.35; N 1.56 0.78 2.36; Si -1.48 2.63 -1.05; Si -1.45 -2.86 -1.04; Si -0.23 -0.80 -3.30; Ti -2.65 1.92 1.13; Ti -0.08 -3.30 1.14; Ti 3.35 -0.15 -1.24; Ti 0.12 0.03 3.59; Ti 3.08 1.45 1.23; Ti -0.27 1.92 -3.25; Si 2.03 0.48 -3.30; N -2.92 -1.43 2.36; N 0.35 3.37 2.33; N 2.88 -1.90 2.35; Si -3.85 1.26 -1.07; Si -3.84 -1.71 -1.05; Si -2.73 0.53 -3.37; Ti 0.70 4.12 -1.28; Ti -4.24 -0.43 1.09; Ti -3.01 -3.08 1.17; Ti 2.15 -2.22 -3.30; Ti -1.06 4.26 1.11; Ti -2.78 0.24 3.58; Ti -1.49 -2.37 3.57; Ti -1.16 2.64 3.56; Ti 1.37 -2.59 3.58; Ti 1.89 4.07 1.14; Ti 1.72 2.41 3.57; Ti 4.36 -1.17 1.18; Ti 2.99 -0.20 3.58; Ti 2.76 -3.60 1.09; Ti 0.72 -4.52 -1.29; Ti -2.62 -2.20 -3.32; Si 3.72 -2.77 -1.14; Si 4.07 2.42 -0.82; N -4.12 1.18 2.37; N -1.61 -4.05 2.29; Si -0.30 -3.60 -3.36; N -2.53 3.59 2.36; N 1.27 -4.26 2.35; N 3.23 3.13 2.36; N -1.39 -0.70 4.84; N 4.50 0.52 2.33; N 0.22 1.70 4.85; Si 2.09 3.34 -3.33; N 1.49 -0.92 4.86; Si -2.63 3.28 -3.31; Si -0.31 0.52 -5.43; Ti -3.85 3.86 -1.23; Si 4.54 -0.81 -3.37; Si -0.38 4.70 -3.41; N -2.64 1.92 4.84; N -0.13 -3.32 4.84; Ti -3.80 -4.29 -1.30; Ti -0.27 -2.20 -5.48; Ti 4.45 1.93 -3.39; Si 2.14 -0.84 -5.46; N 3.10 1.47 4.84; Ti -4.39 -2.15 3.53; Ti -1.77 -5.71 1.00; Si -1.59 -5.69 -1.49; Ti -4.03 2.85 3.57; Si -4.98 -0.88 -3.43; Ti -0.25 -4.99 3.52; Ti 2.10 1.90 -5.44; Si 3.14 5.16 -1.05; Si -2.61 -0.81 -5.51; Ti 0.46 5.03 3.52; Ti 4.60 2.18 3.55; Ti 4.72 3.87 1.18; Ti 4.25 -2.80 3.59; N -5.76 -1.22 2.30; Ti -5.08 1.89 -3.27; Ti -0.03 -1.64 6.12; Ti -1.27 0.98 6.13; Si 2.15 -4.95 -3.32; N -4.52 -3.81 2.31; Si -0.24 3.28 -5.44; Ti 1.60 0.75 6.12; Ti -2.66 1.91 -5.48; N -4.28 -0.49 4.82; N -3.01 -3.10 4.82; N 1.97 5.76 2.27; N -1.03 4.30 4.84; Si -2.65 -4.94 -3.46; N 1.84 4.10 4.84; N 2.75 -3.53 4.85; Ti -5.88 -2.86 0.99; N 4.37 -1.14 4.86; Si 4.43 -3.67 -3.32; Ti -3.10 -4.76 3.53; Ti 3.34 4.81 3.56; Si 2.08 -3.61 -5.46; Ti -2.90 -1.42 6.09; Si -6.01 -3.02 -1.54; Ti 0.35 3.38 6.14; Ti 2.87 -1.85 6.15; Si -4.95 -3.64 -3.51; Si 4.45 0.51 -5.49; Si -2.66 -3.57 -5.52; Si 4.41 4.62 -3.31; Ti 5.83 4.01 -1.31; Ti 2.09 6.00 -3.39; Ti -4.62 -5.49 1.20; N 0.08 0.03 7.35; Si -0.22 -4.96 -5.49; Ti 4.49 -2.25 -5.46; Ti -4.15 1.19 6.08; Ti 3.53 6.48 1.14; Si 2.04 4.62 -5.51; Ti -1.62 -4.04 6.09; Si -5.07 0.52 -5.50; Ti -2.53 3.58 6.13; Ti 1.25 -4.26 6.12; N -3.23 -6.44 2.32; Ti 3.21 3.14 6.11; Ti 4.48 0.52 6.13; Si -2.72 4.62 -5.45; Ti 0.92 -0.17 -7.60; N -1.74 -5.71 4.82; N 4.86 5.54 2.33; N 4.72 3.86 4.82; Ti -5.01 -2.21 -5.56; N -2.81 0.25 7.29; N -1.52 -2.36 7.32; Si -1.42 1.21 -7.63; Si 4.51 3.31 -5.51; N 1.36 -2.60 7.34; N 1.72 2.44 7.33; N -1.15 2.64 7.37; Si -1.49 -1.54 -7.65; N 2.98 -0.22 7.39; Si -3.89 -6.89 -1.04; Si 0.86 2.54 -7.57; N -5.90 -2.88 4.83; Si 0.97 -2.91 -7.58; Si -6.08 -5.60 -1.00; Ti -6.01 -4.54 3.56; Si 3.33 1.26 -7.59; Si 3.28 -1.56 -7.58; Ti -5.77 -1.21 6.09; Ti -4.52 -3.83 6.08; Ti 6.22 4.60 3.54; Ti -3.84 -0.16 -7.66; Ti 1.95 5.76 6.13; Si 5.31 6.73 -1.05; N -4.62 -5.49 4.84; Ti -1.49 -0.67 8.51; Ti -1.49 3.95 -7.57; Ti 0.26 1.70 8.53; Ti 1.41 -0.94 8.54; Ti -5.03 -6.36 -3.31; N 3.45 6.48 4.82; N -4.40 -2.15 7.29; N -4.02 2.85 7.31; Ti -2.63 -6.36 -5.52; Ti -1.43 -4.27 -7.62; N -0.23 -4.96 7.37; N 4.59 2.18 7.32; Si -3.91 2.55 -7.62; N 0.45 5.04 7.38; N 4.23 -2.80 7.38; Si -4.98 -5.02 -5.52; Si -3.77 -2.88 -7.67; Ti 6.43 6.23 1.16; N -6.12 -6.19 2.39; Ti 3.06 1.46 8.49; Ti -2.67 1.87 8.56; Ti -0.14 -3.24 8.57; Ti 3.27 3.97 -7.64; N -3.13 -4.78 7.29; Ti 4.45 6.03 -5.47; Ti -4.73 -7.14 3.59; Ti 3.32 -4.32 -7.59; Si 0.92 5.36 -7.61; N 3.37 4.78 7.32; Ti 4.97 7.20 3.55; Ti -3.03 -3.12 8.39; Ti -3.23 -6.43 6.12; Ti 4.82 5.54 6.09; Ti -4.29 -0.48 8.52; Ti 1.89 4.11 8.53; Ti 2.72 -3.58 8.54; Ti -1.07 4.30 8.64; Ti 4.41 -1.13 8.64; Si 5.61 2.59 -7.67; Si 0.97 1.21 -9.76; Si 0.94 -1.58 -9.75; Ti -1.41 -0.17 -9.86; Ti -6.23 -7.83 1.26; N 6.33 6.26 4.82; Si -1.52 2.61 -9.70; Ti 3.30 -0.15 -9.68; Si -3.83 -5.66 -7.62; Si -1.36 -2.90 -9.79; Ti -1.73 -5.65 8.54; Ti 4.79 3.82 8.50; Ti 0.93 3.94 -9.67; N 6.46 7.92 2.34; N -6.02 -4.53 7.34; Si -3.79 1.24 -9.80; N 6.22 4.60 7.28; Si 3.23 6.70 -7.59; Si 3.25 2.58 -9.80; Ti 0.95 -4.30 -9.70; Si 3.39 -2.91 -9.68; Si -3.86 -1.56 -9.82; Ti -6.14 -6.21 6.14; Ti -6.19 -4.29 -7.59; Ti -5.88 -2.82 8.55; Si -0.43 -1.31 10.69; Si 1.77 0.33 10.73; Si 5.68 5.35 -7.65; Ti -0.86 1.57 10.95; Ti -4.63 -5.46 8.48; N -6.23 -7.88 4.85; Si -3.16 0.28 10.72; Ti -3.85 3.97 -9.77; Si 1.43 2.92 10.75; Ti 3.46 6.39 8.57; N -4.74 -7.15 7.35; Ti -3.79 -4.30 -9.79; Si -1.47 -5.69 -9.71; Si 5.75 1.18 -9.74; Ti 1.81 -2.47 10.96; N 4.91 7.19 7.33; Si 6.87 7.40 -5.46; Ti -3.04 -2.42 10.87; Si -3.12 3.10 10.72; Si -0.77 -4.08 10.85; Si 3.30 5.38 -9.76; Ti 4.13 1.59 10.92; Si 4.10 -1.08 11.10; Ti 6.44 7.93 6.10; Si -0.81 4.30 11.11; Ti 5.64 3.97 -9.87; Si -6.16 -7.06 -7.58; Si -5.47 -1.21 10.69; Si 1.68 -5.11 10.84; Si 4.10 -4.03 10.70; Si 3.72 4.42 10.71; Ti 6.34 6.28 8.38; Si -3.13 -5.26 10.70; Ti 1.51 5.67 10.93; Si -3.80 -7.04 -9.67; Si -5.42 -4.03 10.72; Si -6.16 -5.70 -9.67; Si 5.59 6.72 -9.78; Ti -6.24 -7.90 8.50; Ti 6.30 5.61 10.87; Ti -5.46 -6.67 10.94"}, "notes_on_the_results": {"doubts": ["A form that counts at the interface moves three or more of the host's atoms by over 0.6 Å in this narrow cell, so its energy may depend on the coverage. ", "In r²SCAN, at the interface, the final single point has forces of up to 0.41 eV/Å, so the form may lie somewhat lower.", "In r²SCAN, PBEsol and RPBE, at the interface, the cell without the guest is magnetic, which may be an artefact."]}, "run_times": ["relaxations with the learned potential PET-MAD, which propose the guest's sites, 3 runs (96 to 259 atoms): 224 to 812 s each on 16 vCPUs (AMD EPYC, Intel Xeon).", "r²SCAN relaxation, 11 runs (96 to 97 atoms): 132 to 335 s each on 8 vCPUs (AMD EPYC, Intel Xeon).", "r²SCAN single point, with a search for lower electronic states, in the DFT code, 3 runs (96 to 97 atoms): 451 to 560 s each on 8 vCPUs (AMD EPYC).", "PBEsol stresses of the perfect crystal, for its lattice, in the DFT code (6 atoms): 76 s on 16 vCPUs (AMD EPYC).", "PBEsol single point, with a search for lower electronic states, in the DFT code, 2 runs (96 to 97 atoms): 316 to 319 s each on 8 vCPUs (AMD EPYC).", "RPBE stresses of the perfect crystal, for its lattice, in the DFT code (6 atoms): 59 s on 16 vCPUs (AMD EPYC).", "RPBE single point, with a search for lower electronic states, in the DFT code, 2 runs (96 to 97 atoms): 223 to 255 s each on 8 vCPUs (AMD EPYC).", "r²SCAN relaxation, 10 runs (259 to 260 atoms): 408 to 1,357 s each on 16 vCPUs (AMD EPYC, Intel Xeon).", "r²SCAN single point, with a search for lower electronic states, in the DFT code, 11 runs (259 to 260 atoms): 97 to 158 s each on one H200.", "r²SCAN relaxation, 8 runs (259 to 260 atoms): 22 to 107 s each on one H200.", "PBEsol single point, with a search for lower electronic states, in the DFT code, 6 runs (259 to 260 atoms): 127 to 201 s each on one H200.", "RPBE single point, with a search for lower electronic states, in the DFT code, 6 runs (259 to 260 atoms): 65 to 227 s each on one H200."]}